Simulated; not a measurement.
{"formula": "Zr5Fe2Bi", "space_group": "I4/mcm", "property": "electric field gradients and quadrupole couplings", "method": {"name": "r²SCAN", "program": "dft", "known_error": "In our tests on 74 crystals, none a known magnet or with a U, 83 quadrupole couplings lay typically 10% from the measured ones, but small ones can be far off, and in four salts with nearly degenerate d orbitals Fe's Mössbauer splittings were mostly 1.6 to 3 times too large."}, "notes": ["The gradients are for atoms at rest. Vzz is the tensor's principal value of largest size. A coupling is the size of eQVzz/h, for the isotope's tabulated quadrupole moment Q (Stone, IAEA, INDC(NDS)-0833, 2021, and for Bi arXiv:2503.19488). A site's number counts its element's sites in the structure's order. The gradients are calculated with harder PAW data than usual, which can change the gradients at elements other than Bi by about a tenth.", "Spin–orbit coupling is left out, which can move the gradients at and beside Bi. In our tests it moved some heavy elements' by next to nothing, and Bi's in Bi₂Se₃ by over half.", "The gradients are those of the magnetic state, whose order, uneven filling of the orbitals or slight distortion can give a site a gradient or an asymmetry that the structure's symmetry forbids. Where it makes a site's atoms differ, the largest is given. An NQR line leaves out the hyperfine field of that order, which would split it.", "The remaining notes are on the crystal's structure and ground state.", "r²SCAN puts the magnetic metals Cr, Fe and Co too low in energy beside many of their compounds, so one that has been made can seem unstable, most of all where that element is among its competing phases.", "r²SCAN can give a metal moments that are too large, or that the real one lacks, and can choose the wrong order."], "caution": "Some of these results are doubtful; see the notes after them.", "structure": {"cell": {"a": 7.108, "c": 13.202}, "sites": [["Zr", "4c", 0, 0, 0], ["Zr", "16l", 0.1543, 0.6543, 0.1353], ["Fe", "8h", 0.3609, 0.8609, 0], ["Bi", "4a", 0, 0, 0.25]], "relaxed_in": "r²SCAN", "starting_structure": "a calculated one from the Alexandria database"}, "values": {"sites": {"Zr1": {"Vzz_1e21_V_per_m2": 14.3, "asymmetry": 0.52, "isotope": "91Zr", "quadrupole_coupling_size_MHz": 60.9, "highest_NQR_line_MHz": 17.4}, "Zr2": {"Vzz_1e21_V_per_m2": 3.31, "asymmetry": 0.82, "isotope": "91Zr", "quadrupole_coupling_size_MHz": 14.1, "highest_NQR_line_MHz": 3.84}, "Fe": {"Vzz_1e21_V_per_m2": 4.33, "asymmetry": 0.21}, "Bi": {"Vzz_1e21_V_per_m2": 12.3, "asymmetry": 0.09, "Vzz_axis": "along c (towards a neighbouring Zr)", "isotope": "209Bi", "quadrupole_coupling_size_MHz": 125, "highest_NQR_line_MHz": 20.9}}}, "ground_state": {"method": "r²SCAN", "program": "dft", "energy_above_hull_meV_per_atom": 115, "magnetic_order": "antiferromagnetic"}, "notes_on_the_results": {"notes": ["By Löwdin's projections, Bi's p orbital along the axis of Vzz holds 1.24 electrons, and the two across it 1.29 each on average. These counts move charge from anions to cations, so they compare only between sites with like neighbours, and to about 0.03 electron. In our tests an imbalance of under 0.2 electron followed the gradient poorly.", "At Zr1, Zr2 and Fe, a coarser mesh of k-points may change the gradient by up to a quarter, or by 0.04 × 10²¹ V/m² where it is small.", "Where the asymmetry is near 1, Vzz's sign and axis say little.", "The remaining notes are on the crystal's structure and ground state.", "In its magnetic order, a distortion shifts atoms by up to 0.03 Å, which is averaged out in the structure that is given."]}, "run_times": {"this_property": ["r²SCAN single point with electric field gradients, 2 runs (32 atoms, spin-polarised, 800 eV cutoff): 3.5 min (72 k-points) and 8.5 min (150 k-points) on 16 vCPUs.", "r²SCAN single point (32 atoms, 128 k-points, spin-polarised): 2.1 min on 16 vCPUs (AMD EPYC).", "Together these used 3.8 vCPU-hours."]}}